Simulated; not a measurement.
{"material": "amorphous Ge₄₁S₃₀Te₂₄Se₅", "family": "selector and phase-change alloys", "design": {"base": "Ge", "second": "Se", "second_percent": 5, "third": "S", "third_percent": 30, "fourth": "Te", "fourth_percent": 24}, "nominal_atomic_percent": {"Ge": 41.0, "S": 30.0, "Se": 5.0, "Te": 24.0}, "method": "A learned potential (a NEP) cooled 6 melts of about 100 atoms (starting temperature 1200 K) at 0.7 K/ps, under 0.3 GPa, and another, PET-MAD, annealed them. r²SCAN+rVV10 then relaxed each glass's atoms and volume at 0 K. The melts were cooled under a load, which was chosen to bring six trial glasses near their measured densities. So fast a quench leaves more disorder than a real glass has, and the composition may really crystallise or unmix. VASP then calculated the cells in r²SCAN+rVV10 at one k-point, without spin. A cell counts as relaxed if no force is over 0.15 eV/Å. A learned potential proposes how the ions follow a strain or a field, and directions in which it slides are pinned. That can leave one cell's modulus a fifth too high. The moduli are Voigt's averages, an upper bound. Neighbours are counted within 0.4 Å of the sum of their covalent radii but not across four-membered rings, and their means are over the atoms. The mean bond length averages each kind of bond's median. The formation energy is from the elements' crystals and molecules, whose runs had their own cutoff and k-meshes, with no correction. The electrons' responses are plain r²SCAN's. The spectrum is of independent electrons on a finer mesh, with the empty bands raised by HSE06's shift. Tauc's line is fitted where α is 100,000 to 400,000 per cm. The index is at 1550 nm, from that spectrum alone. The index leaves out the defects' absorption, below the Tauc gap or under 0.25 eV in r²SCAN. A nearly gapless cell's index can be a fifth from the others'.", "check_against_measurements": {"summary": "Against measurements on chalcogenide films and glasses, this method's mean error, and its root-mean-square error in a change, were: density 3% low and 4% (32 cases, and 1 with no value); Young's modulus 14% low and 20% (32 cases); index 7% high and 11% (18 cases); dielectric constant κ 4% high and 24% (8 cases, and 2 with no value); Tauc gap 22% low and 29% (27 cases). Over amorphous materials of all sorts, they were 1% high and 2% for 50 bond lengths, and 1% high and 13% for 53 coordination numbers. Between like materials the Tauc gap did no better than predicting no change. There were too few cases to judge dielectric constant κ. No formation energy or thermal conductivity was compared.", "properties": {"density": {"bar": "met", "least_change_taken_as_resolved": "10%"}, "Young's modulus": {"bar": "missed, with an error in a change of 20%, against a bar of 13% and 44% for predicting no change", "least_change_taken_as_resolved": "22%"}, "refractive index": {"bar": "missed, with an error in a change of 11%, against a bar of 3.5% and 22% for predicting no change", "least_change_taken_as_resolved": "13%"}, "mean bond length": {"bar": "missed, with an error in a change of 2.7% among films, against a bar of 2% and 22% for predicting no change", "least_change_taken_as_resolved": "4%"}, "mean coordination number": {"bar": "missed, with an error in a change of 13% (15% among films), against a bar of 10% and 69% for predicting no change", "least_change_taken_as_resolved": "17%"}}, "failed": {"Tauc gap, between like materials": "an error in a change of 29%, against a bar of 9% and 24% for predicting no change"}}, "remarks": ["Tauc's line is fitted to the cells' mean r²SCAN spectrum of independent electrons, raised by that much, where α is 100,000 to 400,000 cm⁻¹."], "density_g_per_cm3": {"mean": 4.316, "standard_error": 0.011, "cells": 6}, "youngs_modulus_gpa": {"mean": 24.815, "standard_error": 0.737, "cells": 6}, "refractive_index": {"mean": 3.29, "standard_error": 0.061, "cells": 4}, "static_dielectric_constant": {"mean": 16.595, "standard_error": 0.864, "cells": 4}, "tauc_gap_ev": {"mean": 0.873, "standard_error": 0.019, "cells": 4}, "mean_coordination": {"mean": 2.797, "standard_error": 0.01, "cells": 6}, "mean_bond_length_angstrom": {"mean": 2.444, "standard_error": 0.004, "cells": 6}, "formation_energy_ev_per_atom": {"mean": -0.111, "standard_error": 0.003, "cells": 6}, "reuss_lower_bound_on_youngs_modulus_gpa": 22.536, "neighbours": {"Ge": {"Ge": {"number": 0.553, "median_distance_angstrom": 2.53}, "S": {"number": 1.565, "median_distance_angstrom": 2.26}, "Se": {"number": 0.268, "median_distance_angstrom": 2.402}, "Te": {"number": 1.264, "median_distance_angstrom": 2.652}}, "S": {"Ge": {"number": 2.139, "median_distance_angstrom": 2.26}}, "Se": {"Ge": {"number": 2.2, "median_distance_angstrom": 2.402}}, "Te": {"Ge": {"number": 2.16, "median_distance_angstrom": 2.652}, "Te": {"number": 0.125, "median_distance_angstrom": 2.834}}}, "spectrum": {"note": "Near and below the gap it includes the defect states that so fast a quench leaves.", "photon_energy_ev": [0.4, 0.9, 1.4, 1.9, 2.4, 2.9, 3.4, 3.9], "epsilon_2": [0.0, 0.977, 2.731, 4.921, 6.861, 7.833, 8.88, 9.52]}, "notes_on_the_results": {"remarks": ["HSE06's highest filled and lowest empty levels at Γ, which may be a defect's, lie 1.15, 0.94, 0.65, 1.06 eV apart in the cells. It puts the six levels on each side of the gap 0.40 eV further apart, on average, than r²SCAN does.", "The cells' own indices are 3.199, 3.288, 3.458, 3.209, and those cells' mean density is 4.322 g/cm³."]}, "run_times": ["melt and quench on a learned NEP in LAMMPS, and an anneal on PET-MAD-S 1.6, 6 runs (100 atoms): 1,026 to 1,869 s each on 4 vCPUs (AMD EPYC).", "r²SCAN+rVV10 relaxation in VASP, 6 runs (100 atoms): 342 to 1,278 s each on 16 vCPUs (AMD EPYC, Intel Xeon).", "r²SCAN response to a field in VASP, 4 runs (100 atoms): 1,007 to 3,264 s each on 16 vCPUs (AMD EPYC, Intel Xeon).", "r²SCAN+rVV10 force constants in VASP, 4 runs (100 atoms): 396 to 720 s each on 16 vCPUs (AMD EPYC, Intel Xeon).", "r²SCAN+rVV10 elastic constants in VASP, 6 runs (100 atoms): 601 to 1,367 s each on 16 vCPUs (AMD EPYC, Intel Xeon).", "HSE06 levels in VASP, 4 runs (100 atoms): 120 to 272 s each on 16 vCPUs (AMD EPYC, Intel Xeon).", "r²SCAN optical spectrum in VASP, 4 runs (100 atoms): 350 to 731 s each on 16 vCPUs (AMD EPYC, Intel Xeon)."]}